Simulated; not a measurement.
{"formula": "GdAlH6", "space_group": "R-3m", "property": "refractive index and optical absorption", "method": {"name": "r²SCAN by independent particles, moved to HSE06's gap, without excitons, local fields, phonons or spin–orbit coupling", "program": "dft", "known_error": "We have no test on magnets, and in our tests on 54 other crystals with direct gaps over 1.2 eV, it missed the refractive index measured below the gap by 3% on average."}, "notes": ["In a magnet one shift for all transitions is crude, and those within an ion's own shell, which colour many such crystals, are missing. r²SCAN misplaces the f levels of Gd, so the transitions from or to them are unreliable.", "The onsets share the error of HSE06's gap. In our tests on 150 semiconductors to which it gave 1 to 4 eV, HSE06 missed the measured gap by 0.3 eV on average, and was up to about 1 eV too narrow in ionic ones.", "The remaining notes are on the crystal's structure and ground state.", "The gap in r²SCAN is typically 20 to 30% too narrow, by our tests.", "r²SCAN can choose the wrong magnetic order, or give one to a crystal that really has none."], "values": {"refractive_index_at_long_wavelengths": 2.4, "electronic_permittivity": 5.74, "refractive_index_at_589_nm": 2.54, "birefringence_at_long_wavelengths": 0.005, "birefringence_at_589_nm": 0.008, "abbe_number": 12, "onset_of_direct_absorption_at_1_per_μm_eV": 3.5, "onset_above_band_gap_eV": 0.33, "onset_of_direct_absorption_at_10_per_μm_eV": 3.63, "direct_absorption_at_589_nm_per_μm": 0, "efficiency_of_an_ideal_solar_cell_0.5_μm_thick_by_direct_absorption_percent": 1.3}, "structure": {"cell": {"a": 6.292, "c": 6.042}, "sites": [["Gd", "3a", 0, 0, 0], ["Al", "3b", 0, 0, 0.5], ["H", "18h", 0.1208, 0.8792, 0.6808]], "relaxed_in": "r²SCAN", "starting_structure": "a calculated one, made by putting other elements into a structure from the Materials Project or the Crystallography Open Database and relaxing it with the learned potential PET-OMat"}, "ground_state": {"method": "r²SCAN", "program": "dft", "energy_above_hull_meV_per_atom": 14, "magnetic_order": "antiferromagnetic"}, "notes_on_the_results": {"notes": ["Every transition is moved up by 0.46 eV, which makes the least direct gap 3.36 eV, as in HSE06. The band gap in HSE06 is 3.17 eV, and without phonons nothing is absorbed between the two.", "The transition across r²SCAN's least direct gap is weak: its Kane energy 2|p|²/m is 0.10 eV, as a mean over polarisations (0.13 across c and 0.03 along c). That is summed over the 2 transitions within about 0.03 eV of the lowest. The first transition at that point whose mean Kane energy is 1 eV or more lies 0.83 eV higher.", "Some polarisation reaches 1 per μm at 3.48 eV, and at 3.59 eV all of them do, a spread of 0.11 eV. By axis, it is first reached at 3.48 eV across c and 3.59 eV along c.", "Up to 10 eV, the mean ε₂, smoothed by 0.1 eV, has peaks of 10 at 4.8 eV, 6.6 at 6.5 eV and 5.4 at 8.0 eV.", "Sunlight (AM1.5G) offers 1.1 mA/cm² above the band gap of 3.17 eV, of which a film 500 nm thick on a mirror, with no reflection at its front, absorbs 0.5 by direct transitions. With only the radiative loss of a perfect absorber with that gap, a film's efficiency would be 1.3%."]}, "run_times": {"this_property": ["HSE06 single point with band energies (16 atoms, 4×4×4 k-mesh, bands at 3 k-points, spin-polarised): 18 s on 16 vCPUs (Intel Xeon).", "PBEsol+U single point (16 atoms, 3×3×3 k-mesh, spin-polarised): 5 s on 4 vCPUs (Intel Xeon).", "HSE06 single point (16 atoms, 4×4×4 k-mesh, spin-polarised): 10 s on 16 vCPUs (Intel Xeon).", "r²SCAN single point with independent-particle optics (16 atoms, 7×7×7 k-mesh, 88 bands, k·p interpolation between the k-points, spin-polarised): 35 s on 16 vCPUs (Intel Xeon).", "r²SCAN single point with independent-particle optics (16 atoms, 7×7×7 k-mesh, 1 k-point for the optics, 47 empty bands, spin-polarised): 13 s on 16 vCPUs (Intel Xeon).", "Together these used 21 vCPU-minutes."]}}